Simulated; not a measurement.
{"formula": "NiPd2Zn3", "space_group": "P-3m1", "property": "plasma frequency and Fermi velocity", "method": {"name": "r²SCAN", "program": "The DFT code and BoltzTraP2 26.3.1", "known_error": "In our tests on 28 metals, its plasma frequencies missed the measured ones by 13% in the median and were mostly too high, most of all in the magnets Fe and FeSn, at 1.7 and 2.6 times the measured."}, "notes": ["BoltzTraP2 interpolated the bands from 2719 irreducible k-points. The sums over the Fermi surface are at 300 K, without spin–orbit coupling. The plasma frequency is Drude's, unscreened. All electrons are taken to have one mean free path λ, which isn't calculated. Correlations that make electrons heavier are left out."], "caution": "The crystal's structure or ground state is in some doubt; see the notes after the results.", "values": {"plasma_frequency_eV": 6.24, "rms_fermi_velocity_1e5_m_per_s": 6.42, "resistivity_times_mean_free_path_1e-16_ohm_m2": 8.96, "lowest_plasma_frequency_eV": 6.23, "highest_plasma_frequency_eV": 6.25, "resistivity_times_mean_free_path_along_best_axis_1e-16_ohm_m2": 8.71, "resistivity_times_mean_free_path_along_worst_axis_1e-16_ohm_m2": 9.51}, "structure": {"cell": {"a": 4.21, "c": 10.332}, "sites": [["Ni", "2d", "1/3", "2/3", 0.1646], ["Pd", "1a", 0, 0, 0], ["Pd", "1b", 0, 0, 0.5], ["Pd", "2d", "1/3", "2/3", 0.6703], ["Zn", "2c", 0, 0, 0.2442], ["Zn", "2d", "1/3", "2/3", 0.4105], ["Zn", "2d", "1/3", "2/3", 0.918]], "relaxed_in": "r²SCAN", "starting_structure": "a calculated one from the Alexandria database"}, "ground_state": {"method": "r²SCAN", "program": "dft", "energy_above_hull_meV_per_atom": 44, "magnetic_order": "none"}, "notes_on_the_results": {"notes": ["The plasma frequency is 6.25 eV in the ab plane and 6.23 along c, with a root mean square of 6.24. On their own k-mesh, these sums have 0.48 states per eV and atom at the Fermi level.", "The resistivity times λ is 8.71 × 10⁻¹⁶ Ω m² in the ab plane and 9.51 along c, with a harmonic mean of 8.96.", "The remaining notes are on the crystal's structure and ground state.", "Another structure of this formula, one from Alexandria in space group P4/mmm, lies 28 meV per atom below the crystal."]}, "run_times": {"this_property": ["r²SCAN single point with band energies, 11 runs (12 atoms, 400 k-points): from 12 s (bands at 68 k-points) to 49 s (bands at 320 k-points) on 16 vCPUs (Intel Xeon), summing to 5.4 min.", "BoltzTraP2, band interpolation and Boltzmann transport, 5 runs (12 atoms, 7 bands): from 14 s (362 irreducible k-points) to 51 s (2,719 irreducible k-points) on 4 vCPUs, summing to 1.9 min.", "Together these used 94 vCPU-minutes."]}}